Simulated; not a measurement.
{"formula": "HgPuSnCl6", "space_group": "P312", "property": "magnetic ground state among collinear orders", "method": {"name": "r²SCAN+rVV10", "program": "dft", "known_error": "On compounds of Ce, Yb and the actinides in our tests, it told rightly whether a magnet has a net moment or is an antiferromagnet in 29 of 41, and gave moments to 30 of 43 that have no magnetic order."}, "notes": ["The moments are spins alone, and a site's is that within a sphere whose radius is about 0.4 of its atom's shortest bond.", "A partly filled 5f shell has several states in r²SCAN, and a calculation can end in one that is up to 0.1 eV per atom above the lowest, with another gap and another ranking of the magnetic orders.", "The moments on plutonium are the spins alone, without the orbital moment, which opposes the spin and is usually as large or larger. The real moments on plutonium, and their order, may be quite different, or they may vanish. With five 5f electrons plutonium's real moment is about 1 μB at most, and with six it is zero, so a larger spin here doesn't mean a larger real moment.", "r²SCAN puts the filled 5f levels of plutonium too high and the empty ones too low, so the real gap may be much wider than r²SCAN's, as it was by 1.5 to 2 eV in our tests of three dioxides.", "The ground state leaves out spin–orbit coupling, which may narrow its gap."], "caution": "Some of these results are doubtful; see the notes after them.", "values": {"magnetic_order": "antiferromagnetic", "kind_of_order_is_decided_in_this_method": true, "net_moment_μB_per_formula_unit": 0.0, "site_moments_μB": {"Hg": [0.36, -0.36], "Pu": [4.69, -4.69], "Cl": [0.06, -0.06, 0.02, -0.02]}, "list_of_orders_from_another_structure_or_filling": [{"order": "the ground state's order (spins opposed in 1/3 of the Hg–Pu pairs at 5.22 Å, none of the Pu–Pu pairs at 6.11 Å and 2/3 at 7.32 Å)", "energy_meV_per_magnetic_atom": -131}, {"order": "spins opposed in all of the Pu–Pu pairs at 6.11 Å and 2/3 at 7.32 Å (no moment on Hg)", "energy_meV_per_magnetic_atom": -107}, {"order": "parallel spins", "energy_meV_per_magnetic_atom": 0}]}, "structure": {"cell": {"a": 7.24, "c": 6.038}, "sites": [["Hg", "1a", 0, 0, 0], ["Pu", "1d", "1/3", "2/3", 0.5], ["Sn", "1f", "2/3", "1/3", 0.5], ["Cl", "6l", 0.0105, 0.359, 0.2545]], "relaxed_in": "r²SCAN+rVV10", "starting_structure": "a calculated one from the Alexandria database"}, "ground_state": {"method": "r²SCAN+rVV10", "program": "dft", "energy_above_hull_meV_per_atom": 185}, "notes_on_the_results": {"notes": ["By their coarse meshes of k-points, the list's energies can be several meV off.", "The crystal's relaxation moved far from the starting structure.", "The crystal's strongest bonds, judged by their lengths, formed layers before its relaxation, and now form a three-dimensional network.", "Spins are parallel out to 6.04 Å, and opposed in 2/3 of the Pu–Pu pairs at 7.24 Å and in 2/3 at 9.43 Å. The spins form alternating (100) layers, 6.3 Å apart.", "This is the lowest state found from 11 collinear starts. The list's distances and energies, per Pu, are from rougher runs with fewer k-points, on the structure to which parallel spins first relaxed. With the two compared states relaxed and with the full k-points, this state lies 2.8 meV per Pu below parallel spins. The list leaves out further states, from +6.2 up.", "Parallel spins gain 178 meV per Pu on leaving the crystal's symmetry, under which the electrons share a degenerate level's orbitals equally. That comes from filling some of those orbitals rather than others, together with the distortion, and mostly from the filling if the atoms hardly move. The comparison of the orders allows for it.", "In its magnetic order, a distortion strains the crystal by up to 0.6% and shifts atoms by up to 0.02 Å, which is averaged out in the structure that is given.", "The list is from before parallel spins gained 178 meV per Pu, so its differences hold much of that gain, and aren't couplings of the spins.", "Its bands and formation energy have no values with spin–orbit coupling, since the run with it ended with other moments than the run without, which may or may not be the coupling's doing.", "The sizes of their spin moments in μB with the coupling, and in brackets without it, are: Hg 0.34 (0.36), Pu 4.49 (4.69)."]}}